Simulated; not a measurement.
{"material": "perovskite SrTiO₃ with 3 Ba for Sr in 4 formula units, in the lowest arrangement found, as a (001) film at +3% biaxial strain", "wanted": "its permittivity, soft modes and gap, as a capacitor's dielectric", "series": ["perovskite SrTiO₃ with n times 1 Ba for Sr, in the lowest arrangement found, as a (001) film at +3% biaxial strain: the share changes", "perovskite SrTiO₃ with 3 Ba for Sr in 4 formula units, in the lowest arrangement found, as a (001) film under biaxial strain: the strain changes"], "method": "Plane-wave PAW DFT in VASP 6.6.1 (a patched build, r10), at 0 K and without spin, in a neutral periodic cell, SrBa₃Ti₄O₁₂. It has a cutoff of 600 eV, mostly the GW potentials, a correction for Pulay stress, and 16 k-points, moved a quarter of a step off Γ. The learned potential PET-MAD searched for distortions from 33 shaken starts, and PBEsol relaxed its lowest minimum. Each functional relaxed the atoms and the lattice itself, and went on downhill wherever a vibration at Γ was unstable, alone or with a strain, whose stiffness was taken from the learned potential. So only distortions with this cell's period were tried. The film is a bulk cell with no surfaces, which can stretch and shear out of its plane. Its strain is counted from the stress-free cell's lattice in the same functional, made cubic at its own volume, and is positive in tension. Force constants are by central differences: along all 57 directions in PBEsol, and along the soft and polar ones (12 in r²SCAN+rVV10 and 11 in the LDA) in the others, with PBEsol's between the rest. Optical permittivities and Born charges are by perturbation theory, which VASP doesn't have for meta-GGAs. So each permittivity that is labelled r²SCAN+rVV10 has that functional's structure and forces, but PBEsol's optical part and Born charges on that structure. For fields of 1 MV/cm, the atoms are relaxed at fixed strain under the field's forces on their zero-field Born charges, with the symmetry that the field leaves. Gaps are on a finer mesh through Γ. A hybrid's is for the r²SCAN+rVV10 structure, as PBEsol's gap there plus the hybrid's change from it on a coarse mesh. The dielectric-dependent hybrid is PBE0 with its share of exact exchange set to 1 over PBEsol's mean optical permittivity there.", "definitions": "Permittivities are relative and at fixed strain, for one domain with classical ions at 0 K, and have no part from moving walls, hopping defects or carriers. a, b and c are the conventional axes of the ideal perovskite structure, as this cell deforms them. Where it shears them, values along a, b and c are along the three perpendicular directions that lie nearest to them. A mean is a third of the trace. A numerical range is for every force constant being 0.1 eV/Å² stiffer or softer, and a permittivity is given as over a value where a direction that carries a dipole is too flat to resolve. The permittivity between two fields is the change in electric displacement over the change in field, each applied to the relaxed cell. An axis's soft mode is the lowest transverse vibration that gives at least a tenth of the ions' permittivity along it, or else the one that gives most. Where several give about a tenth, a slight change in the forces can change which that is. Even with no strain, a film's plane can split equal vibrations, and so their share. A negative frequency is an imaginary one. A polar distortion is one that allows a polarisation which the ions on their ideal sites wouldn't, and may be only a dopant's off-centring. Shifts are from the nearest ideal sites, less the anions' mean shift. Their polarisation has no part from the electrons, and includes that of the atoms that move around a dopant or vacancy, which isn't ferroelectricity. Space groups hold within 0.012 Å, and coordinations are Hoppe's effective ones. A cell's framework is the bonds of the cations on Ti's sites, up to 1.3 times each one's mean length. The cell counts as its phase while it keeps most of the ideal framework's bonds, gains few others, and keeps roughly its shape, so it may be tilted, distorted, or rebuilt around a dopant.", "known_errors": ["Against measurements, where the first method is judged by marks that were set beforehand. In these checks alone, a cell with any polar distortion counts as having a 1/ε of 0, since none of the measured crystals is ferroelectric.", "1/ε of titanates and KTaO₃ at room temperature, in r²SCAN+rVV10, PBEsol and the LDA: 5 values are off by a mean 46%, 61% and 32%, or with signs −43%, −61% and −12% (mark 20%). That misses. Scored again afterwards, with each polar cell's own permittivity: 5 values are off by a mean 36%, 42% and 32%, or with signs −33%, −41% and −12%.", "1/ε of rutile, titanates and BaZrO₃ under 50 K, in r²SCAN+rVV10, PBEsol and the LDA: 6 values are off by a mean 32%, 49% and 31%, or with signs −27%, −49% and −2.7% (mark 20%). That misses.", "1/ε between undoped oxides or their axes, in r²SCAN+rVV10, PBEsol and the LDA: 20 changes are off by 23%, 24% and 26% of their mean size (mark 50%); the sign is right in 20, 20 and 20 of 20 (mark 80%). That passes. Scored again afterwards, with each polar cell's own permittivity: 20 changes are off by 24%, 26% and 26% of their mean size; the sign is right in 20, 19 and 20 of 20.", "1/ε with doping or alloying, in rutile, perovskites and MgO, where Al in rutile has only a sign, in r²SCAN+rVV10, PBEsol and the LDA: 7 changes are off by 132%, 122% and 136% of their mean size (mark 50%); the sign is right in 8, 5 and 7 of 10 (mark 80%). That misses. Scored again afterwards, with each polar cell's own permittivity: 7 changes are off by 62%, 72% and 63% of their mean size; the sign is right in 8, 6 and 7 of 10.", "Whether a crystal, alloy or strained film is ferroelectric when cold, in r²SCAN+rVV10, PBEsol and the LDA: it's right in 17, 15 and 17 of 19 (mark 80%). That passes.", "Anatase's soft mode under strain, with no measurement on strained rutile, in r²SCAN+rVV10, PBEsol and the LDA: 3 changes are off by 113%, 121% and 62% of their mean size (mark 50%); the sign is right in 3, 3 and 3 of 3 (mark 100%). That misses.", "SrTiO₃'s permittivity between ±1 MV/cm at room temperature, from a fit that is probably extrapolated, and which of two directions in rutile a field lowers more, in r²SCAN+rVV10, PBEsol and the LDA: 1 value is off by 39%, 54% and 17%, or with signs 39%, 54% and 17% (mark 30%); the sign is right in 1, 1 and 1 of 1 (mark 100%). That misses.", "Undoped oxides' soft modes at room temperature, in r²SCAN+rVV10, PBEsol and the LDA: 11 values are off by a mean 17%, 27% and 15%, or with signs −14%, −27% and −9% (mark 15%). That misses.", "Lattice constants from rutile to RuO₂, IrO₂ and SnO₂, in r²SCAN+rVV10, PBEsol and the LDA: 6 changes are off by 10%, 17% and 16% of their mean size (mark 20%); the sign is right in 6, 6 and 6 of 6 (mark 100%). That passes.", "Undoped oxides' lattice constants at room temperature, in r²SCAN+rVV10, PBEsol and the LDA: 12 values are off by a mean 0.2%, 0.3% and 1.2%, or with signs −0.2%, −0.3% and −1.2% (mark 0.5%). That passes.", "Undoped oxides' optical permittivity, which for the first method is PBEsol's on its structure, in r²SCAN+rVV10, PBEsol and the LDA: 7 values are off by a mean 15%, 16% and 15%, or with signs 15%, 16% and 15% (mark 10%). That misses.", "Undoped oxides' gaps, mostly optical ones, in HSE06, the dielectric-dependent hybrid, r²SCAN+rVV10, PBEsol and the LDA: 18 values are off by a mean 8%, 6%, 29%, 42% and 40%, or with signs −2.6%, 3.0%, −29%, −42% and −40% (mark 10%); 11 changes are off by 38%, 20%, 38%, 48% and 43% of their mean size (mark 50%); the sign is right in 10, 11, 10, 9 and 10 of 11 (mark 80%). That passes.", "Undoped SrTiO₃ is slightly ferroelectric here in r²SCAN+rVV10 and PBEsol, but not in the LDA, so a change that undoes this can raise its permittivity. The real crystal isn't polar even when cold, because of its ions' quantum motion, which is left out here.", "A ferroelectric cell's permittivity is that of one frozen domain. So a dopant or strain that makes it more polar can lower it here, and yet raise it at room temperature, by bringing the Curie point nearer. No such permittivity has a check against measurements.", "A finer k-mesh moved a soft mode's force constant by up to 0.1 eV/Å² in rutile, anatase and SrTiO₃, which is about 3% of a permittivity of 100, and 30% of one of 1,000. Equivalent axes can differ by as much. Four cases were repeated whole on finer meshes, which moved their gaps by under 1%.", "In the first 63 repeats in Quantum ESPRESSO, with other potentials, PBEsol's 1/ε differed by a median 3%. Soft crystals differed more: KTaO₃'s permittivity was about 330 here and 2,500 there, and BaO's 109 and 75.", "A doped cell is one arrangement, and not an average over them. So the arrangement, and the cell's shape, can decide the sign of a change, and of a trend with the share.", "The learned potential slightly favours polar forms. Of the first 135 cells that were searched again from another seed, two ended lower, by 1 and 4 meV per formula unit. "], "doubts": ["Some of these results are doubtful; see the notes after them."], "static_permittivity_normal_to_the_film": {"r²SCAN+rVV10": 69.9, "PBEsol": 72.7, "LDA": 64.3}, "static_permittivity_along_a_b_c": {"r²SCAN+rVV10": [28.9, 28.9, 69.9], "PBEsol": [32.7, 32.7, 72.7], "LDA": [36.6, 36.6, 64.3]}, "mean_static_permittivity": {"r²SCAN+rVV10": 42.6, "PBEsol": 46.1, "LDA": 45.8}, "principal_static_permittivities": {"r²SCAN+rVV10": [20.1, 37.8, 69.9], "PBEsol": [21.9, 43.6, 72.7], "LDA": [24.6, 48.5, 64.3]}, "optical_permittivity_along_a_b_c": {"PBEsol on the r²SCAN+rVV10 structure": [5.37, 5.37, 5.99], "PBEsol": [5.4, 5.4, 6.01], "LDA": [5.56, 5.56, 6.15]}, "normal to the film": {"static_permittivity's_numerical_range": {"r²SCAN+rVV10": [68.2, 71.7], "PBEsol": [70.9, 74.7], "LDA": [62.9, 65.7]}, "permittivity_between_fields_of_±1_MV_per_cm": {"r²SCAN+rVV10": 67.5, "PBEsol": 70.5, "LDA": 63.0}, "polarisation_gained_in_each_field_uC_per_cm2": {"r²SCAN+rVV10": [5.89, 5.89], "PBEsol": [6.15, 6.15], "LDA": [5.49, 5.49]}, "energy_stored_in_each_field_J_per_cm3": {"r²SCAN+rVV10": [2.86, 2.86], "PBEsol": [3.01, 3.01], "LDA": [2.71, 2.71]}}, "soft_mode_along_a_b_c_per_cm": {"r²SCAN+rVV10": [150, 150, 198], "PBEsol": [66, 66, 155], "LDA": [72, 72, 163]}, "its_share_of_the_ions'_permittivity": {"r²SCAN+rVV10": [0.2, 0.2, 0.79], "PBEsol": [0.11, 0.11, 0.13], "LDA": [0.12, 0.12, 0.12]}, "the_cell's_lowest_and_highest_optical_vibration_per_cm": {"PBEsol": [66, 778]}, "gap_eV": {"r²SCAN+rVV10": 2.78, "PBEsol": 2.36, "LDA": 2.26, "HSE06": 3.91, "dielectric-dependent hybrid": 4.0}, "dielectric-dependent_hybrid's_share_of_exact_exchange": 0.179, "space_group": {"r²SCAN+rVV10": "Pmm2, with a polar distortion", "PBEsol": "Pmm2, with a polar distortion", "LDA": "Pmm2, with a polar distortion"}, "a_b_c_A": {"r²SCAN+rVV10": [4.097, 4.097, 3.879], "PBEsol": [4.085, 4.085, 3.868], "LDA": [4.042, 4.042, 3.838]}, "angles_deg": {"r²SCAN+rVV10": [90.0, 90.0, 90.0], "PBEsol": [90.0, 90.0, 90.0], "LDA": [90.0, 90.0, 90.0]}, "volume_per_formula_unit_A3": {"r²SCAN+rVV10": 65.12, "PBEsol": 64.54, "LDA": 62.72}, "mean_polar_shift_of_Ti_along_a_b_c_A": {"r²SCAN+rVV10": [-0.173, -0.173, 0.0], "PBEsol": [-0.172, -0.172, 0.0], "LDA": [-0.154, -0.154, 0.0]}, "polarisation_of_the_ions'_shifts_by_formal_charges_uC_per_cm2": {"r²SCAN+rVV10": 32.1, "PBEsol": 32.7, "LDA": 30.1}, "mean_angle_at_the_anions_that_join_octahedra_deg": {"r²SCAN+rVV10": 170.0, "PBEsol": 169.9, "LDA": 170.8}, "as_a_film": {"normal_along_a_b_c": [0.0, 0.0, 1.0], "mean_stress_in_the_plane_GPa": {"r²SCAN+rVV10": 4.1, "PBEsol": 4.0, "LDA": 5.2}, "energy_over_the_stress-free_cell_meV_per_formula_unit": {"r²SCAN+rVV10": 47.8, "PBEsol": 46.7, "LDA": 63.4}}, "what_explains_them_in_r²SCAN+rVV10": {"by_element": {"Ba": {"mean_bond_A": 2.846, "shortest_bond_A": 2.753, "coordination": 11.7, "largest_shift_A": 0.15, "mean_PBEsol_born_charge_along_a_b_c_e": [2.83, 2.83, 2.7]}, "Sr": {"mean_bond_A": 2.789, "shortest_bond_A": 2.623, "coordination": 11.1, "largest_shift_A": 0.22, "mean_PBEsol_born_charge_along_a_b_c_e": [2.65, 2.65, 2.56]}, "Ti": {"mean_bond_A": 1.923, "shortest_bond_A": 1.842, "coordination": 4.7, "largest_shift_A": 0.25, "mean_PBEsol_born_charge_along_a_b_c_e": [5.37, 5.37, 6.79]}, "O": {"largest_shift_A": 0.08, "mean_PBEsol_born_charge_along_a_b_c_e": [-2.72, -2.72, -3.15]}}, "framework's_bonds": {"ideal": 24, "lost": 0, "new": 0}, "valence_edge": {"over_the_mean_potential_at_the_oxygen_cores_eV": 122.16, "elements'_shares": {"O": 0.99}}, "conduction_edge": {"over_the_mean_potential_at_the_oxygen_cores_eV": 124.94, "elements'_shares": {"Ti": 0.91, "O": 0.08}}}, "changes": {"from": "perovskite SrTiO₃ with 3 Ba for Sr in 4 formula units, in the lowest arrangement found, as a (001) film at 0% biaxial strain", "1000 over the static permittivity normal to the film": {"r²SCAN+rVV10": 0.1, "PBEsol": 1.0, "LDA": 9.3, "methods_agree_on_the_sign": "too close to tell"}, "1000 over the mean static permittivity": {"r²SCAN+rVV10": 9.3, "PBEsol": 9.0, "LDA": 15.0, "methods_agree_on_the_sign": "yes"}, "the permittivity between fields of ±1 MV/cm normal to the film": {"r²SCAN+rVV10": -209.5, "PBEsol": -209.5, "LDA": -187.0, "methods_agree_on_the_sign": "yes"}, "the gap, in eV": {"r²SCAN+rVV10": 0.15, "PBEsol": 0.14, "LDA": 0.23, "HSE06": 0.17, "dielectric-dependent hybrid": 0.27, "methods_agree_on_the_sign": "yes"}}, "r²SCAN+rVV10_structure": {"cell_A": [[4.097, 4.097, 0.0], [4.097, -4.097, 0.0], [0.0, 0.0, -7.758]], "fractional_positions": {"Ba": "0.9881 0.0000 0.5000; 0.4895 0.5000 0.5000; 0.4898 0.5000 0.0000", "Sr": "0.9763 0.0000 0.0000", "Ti": "0.9734 0.5000 0.7523; 0.9734 0.5000 0.2477; 0.4704 0.0000 0.7525; 0.4704 0.0000 0.2475", "O": "0.0144 0.5000 0.5000; 0.0143 0.5000 0.0000; 0.2607 0.2389 0.7545; 0.5110 0.0000 0.5000; 0.2607 0.2389 0.2455; 0.5237 0.0000 0.0000; 0.2607 0.7611 0.7545; 0.2607 0.7611 0.2455; 0.7657 0.2575 0.7536; 0.7657 0.7425 0.7536; 0.7657 0.2575 0.2464; 0.7657 0.7425 0.2464"}}, "notes_on_the_results": {"doubts": ["The dopants have one of several orientations to the film, the same at every strain. In the stress-free cell, PBEsol's permittivity is 88.6 normal to this plane, and 73.4 to 88.6 over the planes that are equivalent without dopants or distortions.", "In r²SCAN+rVV10, PBEsol and the LDA the cell is polar, so its permittivity may be a frozen ferroelectric's, and far from that at room temperature."]}, "run_times": ["a search with the learned potential PET-MAD, 2 runs (20 atoms): 83 to 95 s each on 16 vCPUs (AMD EPYC).", "PBEsol relaxation in VASP, 6 runs (20 atoms): 146 to 537 s each on 16 vCPUs (AMD EPYC, Intel Xeon).", "PBEsol forces on displaced atoms in VASP, 7 runs (20 atoms): 611 to 1,445 s each on 16 vCPUs (AMD EPYC).", "r²SCAN+rVV10 relaxation in VASP, 2 runs (20 atoms): 927 to 1,012 s each on 16 vCPUs (AMD EPYC).", "PBEsol permittivity and Born charges by perturbation theory in VASP, 3 runs (20 atoms): 758 to 1,709 s each on 16 vCPUs (AMD EPYC, Intel Xeon).", "r²SCAN+rVV10 forces on displaced atoms in VASP, 9 runs (20 atoms): 554 to 1,412 s each on 16 vCPUs (AMD EPYC, Intel Xeon).", "r²SCAN+rVV10 relaxation under constant forces in VASP (20 atoms): 662 s on 16 vCPUs (Intel Xeon).", "r²SCAN+rVV10 levels on a fine mesh in VASP (20 atoms): 317 s on 16 vCPUs (AMD EPYC).", "PBEsol relaxation under constant forces in VASP (20 atoms): 213 s on 16 vCPUs (AMD EPYC).", "PBEsol levels on a fine mesh in VASP, 3 runs (20 atoms): 173 to 239 s each on 16 vCPUs (AMD EPYC).", "LDA relaxation in VASP, 2 runs (20 atoms): 197 to 351 s each on 16 vCPUs (AMD EPYC, Intel Xeon).", "LDA forces on displaced atoms in VASP, 4 runs (20 atoms): 164 to 960 s each on 16 vCPUs (AMD EPYC).", "LDA permittivity and Born charges by perturbation theory in VASP (20 atoms): 508 s on 16 vCPUs (Intel Xeon).", "LDA relaxation under constant forces in VASP (20 atoms): 207 s on 16 vCPUs (AMD EPYC).", "LDA levels on a fine mesh in VASP (20 atoms): 255 s on 16 vCPUs (AMD EPYC).", "HSE06 single point in VASP, 2 runs (20 atoms): 292 to 489 s each on 32 vCPUs (AMD EPYC, Intel Xeon).", "dielectric-dependent hybrid single point in VASP (20 atoms): 312 s on 32 vCPUs (Intel Xeon)."]}